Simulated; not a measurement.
{"formula": "CaCe(CO3)2F", "space_group": "C2/c", "property": "band gap", "method": {"name": "HSE06, without phonons or spin–orbit coupling", "program": "dft", "known_error": "We have no test on such magnets, and in our tests on 44 magnetic insulators of 3d metals HSE06 missed the measured gap by 0.7 eV on average."}, "notes": ["The remaining notes are on the crystal's structure and ground state.", "r²SCAN+U can choose the wrong magnetic order, or give one to a crystal that really has none."], "caution": "The crystal's structure or ground state is in some doubt; see the notes after the results.", "structure": {"cell": {"a": 12.341, "b": 7.113, "c": 18.692, "beta": 102.83}, "sites": [["Ca", "4c", 0.25, 0.25, 0], ["Ca", "8f", 0.0929, 0.2523, 0.4996], ["Ce", "4e", 0, 0.2438, 0.25], ["Ce", "8f", 0.1699, 0.2436, 0.7494], ["C", "8f", 0.0272, 0.1055, 0.886], ["C", "8f", 0.1003, 0.4027, 0.1134], ["C", "8f", 0.2068, 0.4601, 0.3815], ["O", "8f", 0.0101, 0.3219, 0.1204], ["O", "8f", 0.0565, 0.0546, 0.8271], ["O", "8f", 0.0621, 0.2023, 0.6188], ["O", "8f", 0.0846, 0.0623, 0.9502], ["O", "8f", 0.1154, 0.4285, 0.0479], ["O", "8f", 0.1722, 0.455, 0.1705], ["O", "8f", 0.1873, 0.3634, 0.322], ["O", "8f", 0.2005, 0.36, 0.878], ["O", "8f", 0.2328, 0.382, 0.4447], ["F", "4e", 0, 0.586, 0.25], ["F", "8f", 0.1574, 0.0856, 0.2222]], "relaxed_in": "r²SCAN+U (U = 1 eV on Ce)", "starting_structure": "a measured one from the Crystallography Open Database"}, "values": {"band_gap_eV": 4.7, "gap_type": "direct", "valence_top_at": "Γ", "conduction_bottom_at": "Γ", "least_direct_gap_eV": 4.7, "sizes_of_the_largest_moments_within_atomic_spheres_μB": {"Ce": 0.95}}, "ground_state": {"method": "r²SCAN+U", "program": "dft", "energy_above_hull_meV_per_atom": 0, "band_gap_eV": 1.96, "magnetic_order": "ferromagnetic", "kind_of_order_is_decided_in_this_method": false}, "notes_on_the_results": {"notes": ["Both edges belong to the majority spin.", "The remaining notes are on the crystal's structure and ground state.", "The magnetic order is undecided, since the lowest states are too close to rank with confidence."]}, "run_times": {"this_property": ["HSE06 single point with band energies (66 atoms, 9 k-points, bands at 5 k-points, spin-polarised): 21 min on 32 vCPUs (AMD EPYC)."]}}